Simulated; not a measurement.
{"material": "PtZn on SiGe(001)", "family": "metallic compounds on silicon and germanium", "design": {"semiconductor": "SiGe", "face": "(001)", "contact": "PtZn"}, "name": "PtZn on SiGe(001)", "semiconductor": "SiGe", "semiconductor_face": "(001)", "contact": "PtZn", "contact_structure": "relaxed from COD 1522602", "contact_space_group": "P4/mmm", "spin": "none, so any magnetic order is left out", "terminating_element": null, "segregated_element": null, "method": "Periodic cells of alternating semiconductor and contact, each with two interfaces and its own orientation of the contact, which takes the strain. The learned potential PET-MAD chose each cell's endings and arrangement. Our DFT code then relaxed all but the semiconductor's middle in r²SCAN (PAW, 480 eV). A barrier joins r²SCAN's Fermi level to the bulk's HSE06 band edges through the electrostatic potential in that middle, with spin–orbit coupling in the valence edge. It and the interface energy are means of the cell's two interfaces. The interface energy is against the bulk semiconductor and the strained contact, whose strain energy is the learned potential's, at the chemical potentials given, which are in the middle of any range that is left free, and against the pure element for any added atoms. That with no reservoir has each cell at the potentials that favour it least, of those that the two crystals allow. A relaxation has settled once its forces are under 0.12 eV/Å and the next step promises under 0.03 eV, or once they are under 0.35 eV/Å and two steps have gained under 0.03 eV.", "check_against_measurements": {"summary": "This method failed its comparison with measurements on such contacts. Against published barriers of 12 compound contacts on Si and Ge, half of them sputtered nitrides and most with one reading, it was 0.30 eV off (root mean square). The difference between two contacts was 0.36 eV off, which is worse than the 0.26 eV of predicting none, and had the right sign in only 7 of 18 pairs that differ by 0.2 eV or more. Three of the nitrides, including the worst miss, had an amorphous layer at the interface, which the calculation lacks, but it fails without them too. SiGe and interface energies are unchecked. So these values are this method's, and aren't known to be a real contact's.", "properties": {}}, "notes": ["every interface is clean and at 0 K; the search lets the outer 3 to 4 Å of each crystal mix, which for a reactive metal can take up most or all of the contact, as that may be only 11 Å thick", "the search is short and can miss the lowest arrangement, and the barriers have no image lowering or band bending", "the k-mesh is shifted to leave out the zone's centre, so states at a band's very edge aren't sampled; a negative barrier means that the Fermi level lies in the band, and its size is rough", "VASP supplied the band edges' small steps from the k-mesh to the true extrema, and the spin–orbit shift", "SiGe is an ordered crystal, which stands for the alloy with equal parts"], "caution": "Some of these results are doubtful; see the notes after them.", "electron_barrier_eV": 0.78, "hole_barrier_eV": 0.25, "hse06_band_gap_eV": 1.03, "interface_energy_J_per_m2": 0.31, "interface_energy_with_no_reservoir_J_per_m2": 0.99, "values_are": "means over the cells", "cells_without_a_result": 0, "barrier_standard_error_eV": 0.07, "barrier_standard_error_is": "from the 0.14 eV by which such a contact's cells usually scatter", "chemical_potentials_against_the_elements_eV": {"Si": 0.01, "Ge": 0.01, "Pt": -0.63, "Zn": -0.63}, "cells": [{"contact_face": "(001)", "contact_strains_percent": [-2.9, -2.9], "area_angstrom2": 61.5, "formula": "Ge32Pt40Si36Zn32", "electron_barrier_eV": 0.69, "hole_barrier_eV": 0.34, "interface_energy_J_per_m2": 0.07, "k_mesh": [4, 4, 1], "largest_force_eV_per_angstrom": 0.021, "relaxation_settled": true, "thickest_mixed_layer_angstrom": 0.0, "contact_atoms": 72, "contact_atoms_over_3.6_angstrom_from_the_semiconductors": 48, "structure_from_the_learned_potential": {"lattice_angstrom": [[7.841, 0.0, 0.0], [0.0, 7.841, 0.0], [1.966, 1.956, 39.855]], "species": ["Zn", "Zn", "Zn", "Zn", "Zn", "Zn", "Zn", "Zn", "Pt", "Pt", "Pt", "Pt", "Pt", "Pt", "Pt", "Pt", "Si", "Si", "Si", "Si", "Ge", "Ge", "Ge", "Ge", "Si", "Si", "Si", "Si", "Ge", "Ge", "Ge", "Ge", "Si", "Si", "Si", "Si", "Ge", "Ge", "Ge", "Ge", "Si", "Si", "Si", "Si", "Ge", "Ge", "Ge", "Ge", "Si", "Si", "Si", "Si", "Ge", "Ge", "Ge", "Ge", "Si", "Si", "Si", "Si", "Ge", "Ge", "Ge", "Ge", "Si", "Si", "Si", "Si", "Ge", "Ge", "Ge", "Ge", "Si", "Si", "Si", "Si", "Ge", "Ge", "Ge", "Ge", "Si", "Si", "Si", "Si", "Pt", "Pt", "Pt", "Pt", "Pt", "Pt", "Pt", "Pt", "Zn", "Zn", "Zn", "Zn", "Zn", "Zn", "Zn", "Zn", "Pt", "Pt", "Pt", "Pt", "Pt", "Pt", "Pt", "Pt", "Zn", "Zn", "Zn", "Zn", "Zn", "Zn", "Zn", "Zn", "Pt", "Pt", "Pt", "Pt", "Pt", "Pt", "Pt", "Pt", "Zn", "Zn", "Zn", "Zn", "Zn", "Zn", "Zn", "Zn", "Pt", "Pt", "Pt", "Pt", "Pt", "Pt", "Pt", "Pt"], "cartesian_positions_angstrom": [[3.918, 7.846, -15.248], [3.918, 3.925, -15.248], [7.839, 7.846, -15.248], [7.839, 3.925, -15.248], [1.957, 1.965, -15.186], [5.878, 1.965, -15.186], [1.958, 5.886, -15.186], [5.878, 5.886, -15.186], [3.919, 1.963, -13.382], [7.84, 5.884, -13.382], [3.919, 5.884, -13.381], [7.84, 1.963, -13.382], [5.878, 7.844, -13.294], [1.958, 7.844, -13.294], [1.958, 3.923, -13.294], [5.878, 3.923, -13.294], [3.918, 3.926, -11.877], [7.838, 7.846, -11.877], [3.918, 7.847, -11.877], [7.838, 3.926, -11.877], [3.921, 5.887, -10.408], [3.921, 1.966, -10.407], [7.841, 5.887, -10.407], [7.841, 1.966, -10.407], [5.881, 5.886, -9.039], [1.96, 5.886, -9.039], [5.881, 1.965, -9.039], [1.96, 1.965, -9.039], [1.961, 3.924, -7.64], [5.882, 7.845, -7.639], [5.882, 3.924, -7.639], [1.962, 7.845, -7.639], [3.92, 3.922, -6.244], [3.92, 0.002, -6.244], [0.0, 3.922, -6.244], [0.0, 0.002, -6.244], [3.921, 5.881, -4.852], [3.921, 1.96, -4.852], [0.0, 5.881, -4.852], [0.0, 1.96, -4.852], [5.881, 1.96, -3.465], [5.881, 5.881, -3.465], [1.96, 1.96, -3.465], [1.96, 5.881, -3.465], [5.881, 3.921, -2.079], [5.881, 0.0, -2.079], [1.96, 3.921, -2.079], [1.96, 0.0, -2.079], [0.0, 0.0, -0.693], [0.0, 3.921, -0.693], [3.921, 0.0, -0.693], [3.921, 3.921, -0.693], [0.0, 1.96, 0.693], [0.0, 5.881, 0.693], [3.921, 1.96, 0.693], [3.921, 5.881, 0.693], [1.96, 5.881, 2.079], [1.96, 1.96, 2.079], [5.881, 5.881, 2.079], [5.881, 1.96, 2.079], [1.96, 0.0, 3.465], [1.96, 3.921, 3.465], [5.881, 0.0, 3.465], [5.881, 3.921, 3.465], [3.921, 3.921, 4.852], [3.921, 0.0, 4.852], [7.841, 3.921, 4.852], [7.841, 0.0, 4.852], [3.922, 5.88, 6.246], [3.922, 1.959, 6.246], [7.842, 5.88, 6.246], [7.842, 1.959, 6.246], [5.881, 5.877, 7.644], [1.961, 1.956, 7.643], [5.881, 1.957, 7.644], [1.961, 5.877, 7.643], [5.88, 3.915, 9.013], [5.88, 7.836, 9.013], [1.959, 7.836, 9.012], [1.959, 3.915, 9.012], [7.836, 3.916, 10.486], [3.915, 3.916, 10.486], [3.915, 7.837, 10.486], [7.836, 7.837, 10.486], [3.914, 5.876, 11.903], [7.835, 5.876, 11.903], [7.835, 1.956, 11.903], [3.914, 1.956, 11.903], [5.875, 7.838, 11.99], [5.875, 3.917, 11.99], [1.954, 3.917, 11.99], [1.954, 7.838, 11.99], [5.876, 1.958, 13.797], [5.876, 5.879, 13.797], [1.955, 5.879, 13.797], [1.955, 1.958, 13.797], [3.916, 3.918, 13.859], [7.836, 3.918, 13.859], [7.836, 7.839, 13.859], [3.916, 7.839, 13.859], [3.918, 5.878, 15.605], [1.958, 3.918, 15.634], [3.918, 1.957, 15.605], [1.958, 7.838, 15.634], [7.839, 5.878, 15.605], [5.878, 3.918, 15.634], [7.839, 1.957, 15.605], [5.878, 7.838, 15.634], [5.879, 5.88, 17.428], [3.918, 3.919, 17.431], [5.879, 1.959, 17.428], [3.918, -0.001, 17.431], [1.958, 5.88, 17.428], [7.839, 3.919, 17.431], [1.958, 1.959, 17.428], [7.839, -0.001, 17.431], [3.921, 5.879, 19.232], [1.96, 3.919, 19.232], [3.921, 1.959, 19.232], [1.96, 7.84, 19.232], [7.841, 5.879, 19.232], [5.881, 3.919, 19.232], [7.841, 1.959, 19.232], [5.881, 7.84, 19.232], [5.882, 5.881, 21.036], [3.921, 3.92, 21.039], [5.882, 1.96, 21.036], [3.921, -0.0, 21.039], [1.961, 5.881, 21.036], [7.842, 3.92, 21.039], [1.961, 1.96, 21.036], [7.842, -0.0, 21.039], [3.924, 5.88, 22.858], [1.964, 3.92, 22.829], [3.924, 1.959, 22.858], [1.964, 7.84, 22.829], [7.845, 5.88, 22.858], [5.884, 3.92, 22.829], [7.845, 1.959, 22.858], [5.884, 7.84, 22.829]]}, "structure_relaxed_in_r2scan": {"lattice_angstrom": [[7.841, 0.0, 0.0], [0.0, 7.841, 0.0], [1.963, 1.957, 39.844]], "species": ["Zn", "Zn", "Zn", "Zn", "Zn", "Zn", "Zn", "Zn", "Pt", "Pt", "Pt", "Pt", "Pt", "Pt", "Pt", "Pt", "Si", "Si", "Si", "Si", "Ge", "Ge", "Ge", "Ge", "Si", "Si", "Si", "Si", "Ge", "Ge", "Ge", "Ge", "Si", "Si", "Si", "Si", "Ge", "Ge", "Ge", "Ge", "Si", "Si", "Si", "Si", "Ge", "Ge", "Ge", "Ge", "Si", "Si", "Si", "Si", "Ge", "Ge", "Ge", "Ge", "Si", "Si", "Si", "Si", "Ge", "Ge", "Ge", "Ge", "Si", "Si", "Si", "Si", "Ge", "Ge", "Ge", "Ge", "Si", "Si", "Si", "Si", "Ge", "Ge", "Ge", "Ge", "Si", "Si", "Si", "Si", "Pt", "Pt", "Pt", "Pt", "Pt", "Pt", "Pt", "Pt", "Zn", "Zn", "Zn", "Zn", "Zn", "Zn", "Zn", "Zn", "Pt", "Pt", "Pt", "Pt", "Pt", "Pt", "Pt", "Pt", "Zn", "Zn", "Zn", "Zn", "Zn", "Zn", "Zn", "Zn", "Pt", "Pt", "Pt", "Pt", "Pt", "Pt", "Pt", "Pt", "Zn", "Zn", "Zn", "Zn", "Zn", "Zn", "Zn", "Zn", "Pt", "Pt", "Pt", "Pt", "Pt", "Pt", "Pt", "Pt"], "cartesian_positions_angstrom": [[3.919, 7.843, -15.241], [3.919, 3.923, -15.241], [7.839, 7.843, -15.241], [7.839, 3.923, -15.241], [1.958, 1.962, -15.164], [5.879, 1.962, -15.164], [1.958, 5.883, -15.164], [5.878, 5.883, -15.164], [3.918, 1.962, -13.35], [7.839, 5.883, -13.35], [3.918, 5.883, -13.35], [7.839, 1.962, -13.35], [5.879, 7.843, -13.295], [1.958, 7.843, -13.295], [1.958, 3.923, -13.295], [5.879, 3.923, -13.295], [3.919, 3.922, -11.891], [7.839, 7.843, -11.891], [3.919, 7.843, -11.891], [7.839, 3.922, -11.891], [3.92, 5.883, -10.417], [3.92, 1.962, -10.417], [7.841, 5.883, -10.417], [7.841, 1.962, -10.417], [5.88, 5.882, -9.036], [1.96, 5.882, -9.036], [5.88, 1.961, -9.036], [1.96, 1.961, -9.036], [1.96, 3.921, -7.644], [5.881, 7.842, -7.644], [5.881, 3.921, -7.644], [1.96, 7.842, -7.644], [3.92, 3.921, -6.247], [3.92, 0.0, -6.247], [0.0, 3.921, -6.247], [0.0, 0.0, -6.247], [3.921, 5.881, -4.852], [3.921, 1.96, -4.852], [0.0, 5.881, -4.852], [0.0, 1.96, -4.852], [5.881, 1.96, -3.465], [5.881, 5.881, -3.465], [1.96, 1.96, -3.465], [1.96, 5.881, -3.465], [5.881, 3.921, -2.079], [5.881, 0.0, -2.079], [1.96, 3.921, -2.079], [1.96, 0.0, -2.079], [0.0, 0.0, -0.693], [0.0, 3.921, -0.693], [3.921, 0.0, -0.693], [3.921, 3.921, -0.693], [0.0, 1.96, 0.693], [0.0, 5.881, 0.693], [3.921, 1.96, 0.693], [3.921, 5.881, 0.693], [1.96, 5.881, 2.079], [1.96, 1.96, 2.079], [5.881, 5.881, 2.079], [5.881, 1.96, 2.079], [1.96, 0.0, 3.465], [1.96, 3.921, 3.465], [5.881, 0.0, 3.465], [5.881, 3.921, 3.465], [3.921, 3.921, 4.852], [3.921, 0.0, 4.852], [7.841, 3.921, 4.852], [7.841, 0.0, 4.852], [3.921, 5.88, 6.252], [3.921, 1.96, 6.252], [7.841, 5.88, 6.252], [7.841, 1.96, 6.252], [5.88, 5.879, 7.646], [1.96, 1.958, 7.645], [5.88, 1.959, 7.646], [1.96, 5.879, 7.645], [5.879, 3.919, 9.027], [5.879, 7.839, 9.027], [1.958, 7.839, 9.027], [1.958, 3.918, 9.027], [7.839, 3.919, 10.502], [3.918, 3.919, 10.502], [3.918, 7.839, 10.502], [7.839, 7.839, 10.502], [3.917, 5.879, 11.907], [7.838, 5.879, 11.907], [7.838, 1.958, 11.907], [3.917, 1.958, 11.907], [5.878, 7.84, 11.963], [5.878, 3.919, 11.962], [1.957, 3.919, 11.963], [1.957, 7.84, 11.963], [5.878, 1.958, 13.777], [5.878, 5.879, 13.777], [1.958, 5.879, 13.777], [1.958, 1.958, 13.777], [3.918, 3.918, 13.854], [7.839, 3.918, 13.854], [7.839, 7.839, 13.854], [3.918, 7.839, 13.854], [3.919, 5.878, 15.599], [1.958, 3.918, 15.627], [3.919, 1.958, 15.599], [1.958, 7.839, 15.627], [7.839, 5.878, 15.599], [5.879, 3.918, 15.627], [7.839, 1.958, 15.599], [5.879, 7.839, 15.627], [5.879, 5.879, 17.422], [3.919, 3.919, 17.421], [5.879, 1.958, 17.422], [3.919, -0.002, 17.421], [1.959, 5.879, 17.421], [7.84, 3.919, 17.421], [1.959, 1.958, 17.421], [7.84, -0.002, 17.421], [3.92, 5.879, 19.23], [1.96, 3.918, 19.23], [3.92, 1.958, 19.23], [1.96, 7.839, 19.23], [7.84, 5.879, 19.23], [5.88, 3.918, 19.23], [7.84, 1.958, 19.23], [5.88, 7.839, 19.23], [5.881, 5.879, 21.038], [3.921, 3.919, 21.038], [5.881, 1.958, 21.038], [3.92, -0.002, 21.038], [1.96, 5.879, 21.038], [7.841, 3.919, 21.038], [1.96, 1.958, 21.038], [7.841, -0.002, 21.038], [3.921, 5.879, 22.859], [1.961, 3.919, 22.831], [3.921, 1.958, 22.859], [1.961, 7.839, 22.831], [7.842, 5.879, 22.859], [5.881, 3.919, 22.831], [7.842, 1.958, 22.859], [5.881, 7.839, 22.831]]}}, {"contact_face": "(001)", "contact_strains_percent": [2.4, 2.4], "area_angstrom2": 76.9, "formula": "Ge45Pt46Si52Zn36", "electron_barrier_eV": 0.89, "hole_barrier_eV": 0.14, "interface_energy_J_per_m2": 0.42, "k_mesh": [4, 4, 1], "largest_force_eV_per_angstrom": 0.115, "relaxation_settled": true, "thickest_mixed_layer_angstrom": 2.4, "contact_atoms": 82, "contact_atoms_over_3.6_angstrom_from_the_semiconductors": 48, "structure_from_the_learned_potential": {"lattice_angstrom": [[3.921, 7.841, 0.0], [-7.841, 3.921, 0.0], [1.938, 2.649, 42.291]], "species": ["Zn", "Zn", "Zn", "Zn", "Zn", "Zn", "Zn", "Zn", "Zn", "Pt", "Pt", "Pt", "Pt", "Pt", "Pt", "Si", "Si", "Pt", "Si", "Pt", "Si", "Si", "Pt", "Si", "Ge", "Ge", "Ge", "Ge", "Ge", "Si", "Si", "Si", "Si", "Si", "Ge", "Ge", "Ge", "Ge", "Ge", "Si", "Si", "Si", "Si", "Si", "Ge", "Ge", "Ge", "Ge", "Ge", "Si", "Si", "Si", "Si", "Si", "Ge", "Ge", "Ge", "Ge", "Ge", "Si", "Si", "Si", "Si", "Si", "Ge", "Ge", "Ge", "Ge", "Ge", "Si", "Si", "Si", "Si", "Si", "Ge", "Ge", "Ge", "Ge", "Ge", "Si", "Si", "Si", "Si", "Si", "Ge", "Ge", "Ge", "Ge", "Ge", "Si", "Si", "Si", "Si", "Si", "Ge", "Ge", "Ge", "Ge", "Ge", "Si", "Si", "Si", "Si", "Si", "Ge", "Ge", "Ge", "Ge", "Pt", "Pt", "Si", "Ge", "Pt", "Si", "Si", "Si", "Pt", "Si", "Pt", "Si", "Pt", "Pt", "Pt", "Pt", "Pt", "Zn", "Zn", "Zn", "Zn", "Zn", "Zn", "Zn", "Zn", "Zn", "Pt", "Pt", "Pt", "Pt", "Pt", "Pt", "Pt", "Pt", "Pt", "Zn", "Zn", "Zn", "Zn", "Zn", "Zn", "Zn", "Zn", "Zn", "Pt", "Pt", "Pt", "Pt", "Pt", "Pt", "Pt", "Pt", "Pt", "Zn", "Zn", "Zn", "Zn", "Zn", "Zn", "Zn", "Zn", "Zn", "Pt", "Pt", "Pt", "Pt", "Pt", "Pt", "Pt", "Pt", "Pt"], "cartesian_positions_angstrom": [[1.224, 4.137, -15.518], [-5.282, 4.168, -15.537], [-2.682, 9.374, -15.531], [-0.03, 1.504, -15.513], [-0.108, 7.951, -15.486], [-2.692, 2.939, -15.494], [-1.368, 5.495, -15.49], [-3.929, 6.611, -15.484], [2.547, 6.772, -15.313], [-4.592, 8.557, -14.037], [-0.773, 9.98, -14.022], [1.786, 8.83, -13.899], [-0.682, 3.514, -13.846], [-6.022, 5.848, -13.66], [-2.091, 7.456, -13.512], [-2.194, 5.154, -12.97], [-6.222, 3.565, -12.943], [0.047, 5.992, -12.586], [1.465, 4.108, -12.588], [3.342, 7.064, -12.507], [-0.251, 1.555, -12.42], [-0.003, 8.353, -12.37], [-4.102, 4.101, -12.069], [-3.878, 7.832, -11.84], [-3.9, 2.148, -10.558], [-3.891, 9.788, -10.456], [-3.951, 5.86, -10.422], [0.054, 5.19, -10.275], [-0.008, 2.58, -10.249], [-1.91, 9.826, -9.114], [-2.006, 2.037, -9.052], [-1.964, 5.826, -9.05], [2.016, 5.811, -9.02], [-5.885, 5.929, -8.999], [-1.918, 7.844, -7.703], [1.948, 7.85, -7.709], [-5.907, 3.915, -7.668], [-2.019, 3.929, -7.577], [-5.823, 7.838, -7.553], [0.012, 7.843, -6.269], [-3.972, 3.926, -6.224], [-3.854, 7.838, -6.232], [-0.023, -0.001, -6.271], [-0.006, 3.922, -6.238], [-3.921, 1.96, -4.852], [-3.921, 5.881, -4.852], [-3.921, 9.802, -4.852], [0.0, 1.96, -4.852], [0.0, 5.881, -4.852], [1.96, 5.881, -3.465], [-1.96, 1.96, -3.465], [-1.96, 5.881, -3.465], [-1.96, 9.802, -3.465], [-5.881, 5.881, -3.465], [1.96, 7.841, -2.079], [-1.96, 3.921, -2.079], [-1.96, 7.841, -2.079], [-5.881, 3.921, -2.079], [1.96, 3.921, -2.079], [-3.921, 7.841, -0.693], [0.0, 0.0, -0.693], [0.0, 3.921, -0.693], [0.0, 7.841, -0.693], [-3.921, 3.921, -0.693], [-3.921, 9.802, 0.693], [0.0, 1.96, 0.693], [0.0, 5.881, 0.693], [-3.921, 1.96, 0.693], [-3.921, 5.881, 0.693], [-1.96, 5.881, 2.079], [-1.96, 9.802, 2.079], [-5.881, 5.881, 2.079], [1.96, 5.881, 2.079], [-1.96, 1.96, 2.079], [-1.96, 7.841, 3.465], [-5.881, 3.921, 3.465], [1.96, 3.921, 3.465], [1.96, 7.841, 3.465], [-1.96, 3.921, 3.465], [0.0, 3.921, 4.852], [0.0, 7.841, 4.852], [-3.921, 3.921, 4.852], [-3.921, 7.841, 4.852], [0.0, 0.0, 4.852], [-0.013, 5.87, 6.249], [-3.915, 1.964, 6.246], [-3.91, 5.878, 6.247], [-3.91, 9.784, 6.232], [-0.015, 1.981, 6.249], [1.967, 5.887, 7.608], [-5.882, 5.909, 7.618], [-1.954, 9.678, 7.636], [-1.97, 2.069, 7.67], [-1.965, 5.854, 7.679], [-5.906, 3.856, 8.87], [1.913, 7.896, 8.917], [-5.841, 7.876, 9.039], [-1.906, 7.742, 9.135], [-1.937, 3.985, 9.204], [3.883, 7.856, 10.211], [-4.092, 3.925, 10.407], [0.136, 7.696, 10.525], [-3.877, 7.798, 10.592], [0.138, 4.137, 10.594], [0.364, 1.926, 11.526], [-4.536, 9.944, 11.63], [-4.94, 5.874, 11.681], [-0.311, 9.75, 11.691], [0.743, 5.937, 12.114], [-2.538, 8.751, 12.63], [-1.414, 6.576, 12.889], [-3.066, 4.76, 13.133], [-2.866, 2.343, 13.742], [0.336, 1.577, 13.87], [1.388, 4.315, 13.92], [0.886, 7.69, 14.071], [2.904, 6.104, 14.169], [-1.183, 9.874, 14.262], [-5.141, 6.026, 14.286], [-3.806, 7.937, 14.486], [-6.555, 3.621, 15.098], [-1.36, 7.548, 15.116], [-0.139, 3.413, 15.364], [-1.318, 0.821, 15.408], [-2.598, 4.862, 15.479], [-4.687, 4.192, 16.786], [3.225, 6.631, 16.798], [1.902, 4.191, 16.81], [-0.612, 5.578, 16.84], [-3.419, 6.863, 16.826], [-2.049, 9.455, 16.845], [-2.189, 2.779, 16.88], [0.53, 8.08, 16.876], [0.674, 1.527, 16.958], [-1.402, 0.862, 18.475], [-6.601, 3.49, 18.528], [-4.033, 2.216, 18.553], [1.252, 6.124, 18.513], [-4.016, 8.737, 18.523], [-1.407, 7.463, 18.481], [-0.088, 3.535, 18.471], [-5.282, 6.153, 18.526], [-2.706, 4.838, 18.465], [-2.034, 2.87, 20.133], [0.561, 1.562, 20.137], [-4.646, 4.189, 20.18], [0.558, 8.08, 20.173], [3.193, 6.787, 20.186], [-2.057, 9.378, 20.213], [-0.752, 5.491, 20.15], [1.862, 4.168, 20.182], [-3.322, 6.778, 20.192], [-1.387, 0.914, 21.797], [-6.615, 3.533, 21.83], [-3.993, 2.215, 21.824], [1.221, 6.126, 21.829], [-4.016, 8.737, 21.845], [-1.382, 7.428, 21.866], [-0.088, 3.514, 21.802], [-5.32, 6.132, 21.824], [-2.688, 4.814, 21.831], [-2.023, 2.869, 23.492], [0.558, 1.565, 23.484], [-4.661, 4.17, 23.495], [0.604, 8.096, 23.467], [3.19, 6.797, 23.483], [-2.053, 9.431, 23.477], [-0.722, 5.434, 23.502], [1.845, 4.171, 23.498], [-3.366, 6.762, 23.48], [-1.37, 0.909, 25.165], [-6.625, 3.538, 25.197], [-3.999, 2.192, 25.121], [1.226, 6.148, 25.152], [-3.995, 8.738, 25.124], [-1.38, 7.438, 25.097], [-0.082, 3.486, 25.225], [-5.338, 6.132, 25.142], [-2.695, 4.825, 25.156]]}, "structure_relaxed_in_r2scan": {"lattice_angstrom": [[3.921, 7.841, 0.0], [-7.841, 3.921, 0.0], [1.927, 2.64, 42.296]], "species": ["Zn", "Zn", "Zn", "Zn", "Zn", "Zn", "Zn", "Zn", "Zn", "Pt", "Pt", "Pt", "Pt", "Pt", "Pt", "Si", "Si", "Pt", "Si", "Pt", "Si", "Si", "Pt", "Si", "Ge", "Ge", "Ge", "Ge", "Ge", "Si", "Si", "Si", "Si", "Si", "Ge", "Ge", "Ge", "Ge", "Ge", "Si", "Si", "Si", "Si", "Si", "Ge", "Ge", "Ge", "Ge", "Ge", "Si", "Si", "Si", "Si", "Si", "Ge", "Ge", "Ge", "Ge", "Ge", "Si", "Si", "Si", "Si", "Si", "Ge", "Ge", "Ge", "Ge", "Ge", "Si", "Si", "Si", "Si", "Si", "Ge", "Ge", "Ge", "Ge", "Ge", "Si", "Si", "Si", "Si", "Si", "Ge", "Ge", "Ge", "Ge", "Ge", "Si", "Si", "Si", "Si", "Si", "Ge", "Ge", "Ge", "Ge", "Ge", "Si", "Si", "Si", "Si", "Si", "Ge", "Ge", "Ge", "Ge", "Pt", "Pt", "Si", "Ge", "Pt", "Si", "Si", "Si", "Pt", "Si", "Pt", "Si", "Pt", "Pt", "Pt", "Pt", "Pt", "Zn", "Zn", "Zn", "Zn", "Zn", "Zn", "Zn", "Zn", "Zn", "Pt", "Pt", "Pt", "Pt", "Pt", "Pt", "Pt", "Pt", "Pt", "Zn", "Zn", "Zn", "Zn", "Zn", "Zn", "Zn", "Zn", "Zn", "Pt", "Pt", "Pt", "Pt", "Pt", "Pt", "Pt", "Pt", "Pt", "Zn", "Zn", "Zn", "Zn", "Zn", "Zn", "Zn", "Zn", "Zn", "Pt", "Pt", "Pt", "Pt", "Pt", "Pt", "Pt", "Pt", "Pt"], "cartesian_positions_angstrom": [[1.241, 4.141, -15.518], [-5.271, 4.186, -15.524], [-2.657, 9.381, -15.539], [-0.008, 1.508, -15.475], [-0.095, 7.964, -15.479], [-2.691, 2.945, -15.456], [-1.345, 5.506, -15.5], [-3.908, 6.609, -15.487], [2.554, 6.785, -15.303], [-4.562, 8.567, -14.054], [-0.788, 9.988, -13.992], [1.768, 8.831, -13.857], [-0.658, 3.535, -13.855], [-5.995, 5.859, -13.58], [-2.095, 7.431, -13.53], [-2.177, 5.131, -12.961], [-6.199, 3.577, -12.894], [0.0, 5.996, -12.499], [1.472, 4.2, -12.658], [3.368, 7.087, -12.496], [-0.268, 1.587, -12.415], [-0.041, 8.353, -12.356], [-4.078, 4.087, -12.055], [-3.89, 7.812, -11.874], [-3.922, 2.114, -10.53], [-3.912, 9.759, -10.451], [-3.951, 5.856, -10.418], [0.033, 5.159, -10.22], [-0.03, 2.566, -10.218], [-1.932, 9.819, -9.098], [-2.027, 2.023, -9.021], [-1.979, 5.829, -9.022], [1.999, 5.812, -9.007], [-5.893, 5.912, -8.991], [-1.926, 7.845, -7.687], [1.939, 7.84, -7.692], [-5.91, 3.91, -7.656], [-2.03, 3.924, -7.565], [-5.816, 7.829, -7.552], [0.006, 7.844, -6.26], [-3.978, 3.925, -6.217], [-3.857, 7.836, -6.225], [-0.026, -0.002, -6.266], [-0.006, 3.922, -6.24], [-3.921, 1.96, -4.852], [-3.921, 5.881, -4.852], [-3.921, 9.802, -4.852], [0.0, 1.96, -4.852], [0.0, 5.881, -4.852], [1.96, 5.881, -3.465], [-1.96, 1.96, -3.465], [-1.96, 5.881, -3.465], [-1.96, 9.802, -3.465], [-5.881, 5.881, -3.465], [1.96, 7.841, -2.079], [-1.96, 3.921, -2.079], [-1.96, 7.841, -2.079], [-5.881, 3.921, -2.079], [1.96, 3.921, -2.079], [-3.921, 7.841, -0.693], [0.0, 0.0, -0.693], [0.0, 3.921, -0.693], [0.0, 7.841, -0.693], [-3.921, 3.921, -0.693], [-3.921, 9.802, 0.693], [0.0, 1.96, 0.693], [0.0, 5.881, 0.693], [-3.921, 1.96, 0.693], [-3.921, 5.881, 0.693], [-1.96, 5.881, 2.079], [-1.96, 9.802, 2.079], [-5.881, 5.881, 2.079], [1.96, 5.881, 2.079], [-1.96, 1.96, 2.079], [-1.96, 7.841, 3.465], [-5.881, 3.921, 3.465], [1.96, 3.921, 3.465], [1.96, 7.841, 3.465], [-1.96, 3.921, 3.465], [0.0, 3.921, 4.852], [0.0, 7.841, 4.852], [-3.921, 3.921, 4.852], [-3.921, 7.841, 4.852], [0.0, 0.0, 4.852], [-0.019, 5.872, 6.242], [-3.908, 1.965, 6.248], [-3.91, 5.879, 6.244], [-3.907, 9.786, 6.231], [-0.019, 1.983, 6.241], [1.964, 5.896, 7.584], [-5.889, 5.911, 7.595], [-1.948, 9.691, 7.629], [-1.962, 2.076, 7.67], [-1.965, 5.86, 7.671], [-5.898, 3.871, 8.86], [1.924, 7.897, 8.899], [-5.868, 7.883, 9.001], [-1.896, 7.752, 9.131], [-1.928, 3.997, 9.211], [3.9, 7.839, 10.199], [-4.088, 3.921, 10.404], [0.164, 7.716, 10.498], [-3.919, 7.787, 10.524], [0.145, 4.154, 10.595], [0.379, 1.921, 11.511], [-4.576, 9.914, 11.568], [-4.929, 5.886, 11.652], [-0.332, 9.748, 11.681], [0.71, 5.963, 12.097], [-2.554, 8.814, 12.66], [-1.432, 6.602, 12.86], [-3.053, 4.795, 13.144], [-2.917, 2.348, 13.75], [0.329, 1.514, 13.855], [1.361, 4.389, 13.892], [0.885, 7.71, 14.066], [2.895, 6.147, 14.129], [-1.21, 9.87, 14.267], [-5.144, 6.063, 14.231], [-3.848, 7.99, 14.518], [-6.546, 3.625, 15.108], [-1.384, 7.536, 15.083], [-0.086, 3.367, 15.324], [-1.326, 0.825, 15.429], [-2.585, 4.81, 15.49], [-4.687, 4.192, 16.802], [3.234, 6.61, 16.775], [1.914, 4.16, 16.813], [-0.59, 5.582, 16.801], [-3.414, 6.841, 16.806], [-2.041, 9.441, 16.845], [-2.16, 2.762, 16.893], [0.509, 8.07, 16.87], [0.681, 1.523, 16.974], [-1.399, 0.85, 18.494], [-6.607, 3.472, 18.517], [-4.025, 2.206, 18.555], [1.254, 6.122, 18.494], [-4.01, 8.729, 18.513], [-1.415, 7.448, 18.49], [-0.088, 3.543, 18.446], [-5.271, 6.148, 18.534], [-2.695, 4.833, 18.465], [-2.027, 2.867, 20.132], [0.571, 1.561, 20.127], [-4.65, 4.183, 20.173], [0.555, 8.07, 20.175], [3.194, 6.772, 20.186], [-2.052, 9.365, 20.213], [-0.742, 5.489, 20.146], [1.861, 4.166, 20.177], [-3.315, 6.774, 20.197], [-1.381, 0.908, 21.794], [-6.616, 3.525, 21.829], [-3.994, 2.216, 21.824], [1.222, 6.121, 21.835], [-4.016, 8.737, 21.845], [-1.375, 7.422, 21.884], [-0.087, 3.511, 21.801], [-5.316, 6.129, 21.824], [-2.685, 4.807, 21.823], [-2.015, 2.864, 23.497], [0.568, 1.57, 23.482], [-4.664, 4.18, 23.495], [0.614, 8.099, 23.474], [3.19, 6.794, 23.488], [-2.052, 9.427, 23.481], [-0.72, 5.422, 23.498], [1.846, 4.159, 23.507], [-3.371, 6.758, 23.48], [-1.361, 0.911, 25.166], [-6.626, 3.538, 25.207], [-3.999, 2.198, 25.13], [1.216, 6.138, 25.172], [-3.997, 8.742, 25.138], [-1.376, 7.428, 25.102], [-0.08, 3.496, 25.253], [-5.334, 6.136, 25.172], [-2.684, 4.828, 25.158]]}}, {"contact_face": "(001)", "contact_strains_percent": [-2.9, -2.9], "area_angstrom2": 76.9, "formula": "Ge45Pt53Si50Zn40", "electron_barrier_eV": 0.84, "hole_barrier_eV": 0.2, "interface_energy_J_per_m2": 0.38, "rough_electron_barriers_at_the_semiconductors_upper_and_lower_faces_from_the_field_in_its_middle_eV": [0.99, 0.69], "k_mesh": [4, 4, 1], "largest_force_eV_per_angstrom": 0.115, "relaxation_settled": true, "thickest_mixed_layer_angstrom": 2.8, "contact_atoms": 93, "contact_atoms_over_3.6_angstrom_from_the_semiconductors": 54, "structure_from_the_learned_potential": {"lattice_angstrom": [[3.921, 7.841, 0.0], [-7.841, 3.921, 0.0], [0.842, -2.5, 43.255]], "species": ["Zn", "Zn", "Zn", "Zn", "Zn", "Zn", "Zn", "Zn", "Zn", "Zn", "Pt", "Pt", "Pt", "Pt", "Pt", "Pt", "Pt", "Pt", "Si", "Pt", "Si", "Si", "Si", "Si", "Pt", "Ge", "Pt", "Pt", "Ge", "Ge", "Ge", "Ge", "Si", "Si", "Si", "Si", "Si", "Ge", "Ge", "Ge", "Ge", "Ge", "Si", "Si", "Si", "Si", "Si", "Ge", "Ge", "Ge", "Ge", "Ge", "Si", "Si", "Si", "Si", "Si", "Ge", "Ge", "Ge", "Ge", "Ge", "Si", "Si", "Si", "Si", "Si", "Ge", "Ge", "Ge", "Ge", "Ge", "Si", "Si", "Si", "Si", "Si", "Ge", "Ge", "Ge", "Ge", "Ge", "Si", "Si", "Si", "Si", "Si", "Ge", "Ge", "Ge", "Ge", "Ge", "Si", "Si", "Si", "Si", "Si", "Ge", "Ge", "Ge", "Ge", "Ge", "Si", "Si", "Si", "Si", "Si", "Ge", "Ge", "Pt", "Pt", "Pt", "Ge", "Ge", "Ge", "Si", "Pt", "Si", "Pt", "Si", "Si", "Pt", "Pt", "Si", "Pt", "Pt", "Pt", "Pt", "Zn", "Zn", "Zn", "Zn", "Zn", "Zn", "Zn", "Zn", "Zn", "Zn", "Pt", "Pt", "Pt", "Pt", "Pt", "Pt", "Pt", "Pt", "Pt", "Pt", "Zn", "Zn", "Zn", "Zn", "Zn", "Zn", "Zn", "Zn", "Zn", "Zn", "Pt", "Pt", "Pt", "Pt", "Pt", "Pt", "Pt", "Pt", "Pt", "Pt", "Zn", "Zn", "Zn", "Zn", "Zn", "Zn", "Zn", "Zn", "Zn", "Zn", "Pt", "Pt", "Pt", "Pt", "Pt", "Pt", "Pt", "Pt", "Pt", "Pt"], "cartesian_positions_angstrom": [[-5.234, 8.652, -15.664], [-2.812, 5.527, -15.664], [-5.984, 3.166, -15.545], [-2.433, 8.266, -15.634], [2.993, 7.481, -15.484], [-5.608, 5.911, -15.658], [-0.111, 5.12, -15.472], [-0.493, 2.369, -15.403], [0.271, 7.899, -15.437], [-3.227, 2.779, -15.368], [-3.756, 9.624, -13.863], [1.405, 3.534, -13.716], [-7.145, 4.63, -13.675], [-0.974, 9.558, -13.63], [-1.558, 3.933, -13.54], [-1.498, 6.721, -13.749], [1.327, 6.323, -13.549], [-4.288, 4.762, -13.736], [-4.033, 7.206, -13.266], [-2.18, 1.212, -12.846], [-5.586, 3.508, -12.093], [3.163, 7.246, -12.272], [-0.136, 7.683, -11.971], [0.098, 3.97, -11.803], [-2.683, 8.175, -11.595], [-3.018, 4.141, -11.57], [-6.143, 5.81, -11.318], [-4.129, 2.016, -10.758], [-0.73, 1.884, -10.87], [-3.612, 6.263, -10.375], [0.062, 5.874, -10.346], [-3.993, 9.866, -10.337], [-1.884, 9.821, -9.148], [-2.367, 1.917, -9.131], [-5.674, 5.899, -9.07], [-1.819, 5.904, -8.871], [1.948, 5.846, -8.946], [-5.834, 3.93, -7.691], [-1.991, 3.847, -7.656], [-1.933, 7.918, -7.601], [1.933, 7.865, -7.65], [-5.889, 7.792, -7.617], [0.009, 7.853, -6.218], [-3.926, 3.919, -6.239], [-3.914, 7.844, -6.239], [0.02, 0.022, -6.292], [-0.026, 3.893, -6.255], [-3.921, 1.96, -4.852], [-3.921, 5.881, -4.852], [-3.921, 9.802, -4.852], [0.0, 1.96, -4.852], [0.0, 5.881, -4.852], [1.96, 5.881, -3.465], [-1.96, 1.96, -3.465], [-1.96, 5.881, -3.465], [-1.96, 9.802, -3.465], [-5.881, 5.881, -3.465], [1.96, 7.841, -2.079], [-1.96, 3.921, -2.079], [-1.96, 7.841, -2.079], [-5.881, 3.921, -2.079], [1.96, 3.921, -2.079], [-3.921, 7.841, -0.693], [0.0, 0.0, -0.693], [0.0, 3.921, -0.693], [0.0, 7.841, -0.693], [-3.921, 3.921, -0.693], [-3.921, 9.802, 0.693], [0.0, 1.96, 0.693], [0.0, 5.881, 0.693], [-3.921, 1.96, 0.693], [-3.921, 5.881, 0.693], [-1.96, 5.881, 2.079], [-1.96, 9.802, 2.079], [-5.881, 5.881, 2.079], [1.96, 5.881, 2.079], [-1.96, 1.96, 2.079], [-1.96, 7.841, 3.465], [-5.881, 3.921, 3.465], [1.96, 3.921, 3.465], [1.96, 7.841, 3.465], [-1.96, 3.921, 3.465], [0.0, 3.921, 4.852], [0.0, 7.841, 4.852], [-3.921, 3.921, 4.852], [-3.921, 7.841, 4.852], [0.0, 0.0, 4.852], [0.008, 5.867, 6.25], [-3.904, 1.967, 6.251], [-3.918, 5.878, 6.231], [-3.951, 9.803, 6.252], [0.007, 1.961, 6.246], [-1.974, 9.811, 7.608], [-1.964, 5.815, 7.622], [-5.865, 5.9, 7.631], [-1.938, 1.949, 7.664], [1.94, 5.905, 7.696], [-1.917, 7.804, 8.918], [-5.946, 3.938, 8.994], [-5.895, 7.839, 9.062], [-1.976, 3.882, 9.083], [1.935, 7.868, 9.108], [-3.833, 7.834, 10.312], [-4.022, 3.682, 10.447], [-0.091, 7.878, 10.48], [-0.002, 0.166, 10.496], [0.008, 3.999, 10.529], [-3.351, 9.817, 11.575], [-3.732, 5.797, 11.599], [0.274, 5.973, 11.888], [-0.241, 2.03, 11.984], [-0.852, 9.632, 12.065], [-2.506, 2.9, 12.487], [2.469, 5.871, 13.06], [-5.831, 5.929, 12.883], [0.296, 4.049, 13.268], [-2.095, 5.336, 13.392], [-0.934, 7.524, 13.356], [1.362, 8.288, 13.364], [-1.986, 9.897, 14.318], [-0.629, 1.371, 14.513], [-5.486, 7.779, 14.639], [-3.714, 3.043, 14.681], [-4.042, 5.538, 14.677], [-4.909, 10.737, 15.273], [-2.636, 7.666, 15.054], [-6.232, 4.405, 14.909], [-0.597, 3.795, 15.387], [1.526, 8.094, 16.933], [-1.623, 5.803, 16.752], [1.169, 5.356, 16.68], [-3.973, 8.943, 16.901], [0.834, 2.505, 16.94], [-1.202, 8.567, 16.92], [-2.257, 2.925, 16.941], [-4.805, 3.462, 17.005], [-4.351, 6.261, 17.005], [-3.521, 11.649, 17.139], [-2.394, 10.052, 18.786], [-2.772, 7.344, 18.707], [-3.178, 4.614, 18.71], [0.314, 9.647, 18.711], [2.674, 6.523, 18.712], [-5.558, 7.749, 18.712], [-5.912, 5.004, 18.781], [-0.054, 6.902, 18.58], [-0.458, 4.202, 18.512], [-0.862, 1.475, 18.749], [-4.732, 3.415, 20.539], [-1.218, 8.466, 20.537], [-1.594, 5.753, 20.491], [-2.008, 3.056, 20.501], [-3.602, 11.646, 20.521], [-3.99, 8.893, 20.532], [-4.342, 6.183, 20.536], [1.503, 8.092, 20.509], [1.081, 5.372, 20.485], [0.705, 2.679, 20.503], [-2.409, 10.076, 22.303], [-2.794, 7.331, 22.332], [-3.18, 4.59, 22.332], [0.345, 9.678, 22.302], [2.686, 6.551, 22.33], [-5.551, 7.736, 22.314], [-5.938, 4.989, 22.29], [-0.048, 6.932, 22.314], [-0.444, 4.2, 22.324], [-0.839, 1.458, 22.295], [-4.777, 3.402, 24.109], [-1.223, 8.52, 24.122], [-1.6, 5.779, 24.124], [-1.998, 2.991, 24.122], [-3.588, 11.641, 24.116], [-3.986, 8.915, 24.128], [-4.391, 6.172, 24.115], [1.538, 8.119, 24.126], [1.136, 5.39, 24.13], [0.724, 2.618, 24.12], [-2.437, 10.073, 25.93], [-2.794, 7.34, 25.9], [-3.186, 4.585, 25.849], [0.346, 9.667, 25.925], [2.69, 6.554, 26.044], [-5.559, 7.76, 25.941], [-5.956, 4.985, 25.915], [-0.011, 6.954, 25.93], [-0.423, 4.191, 25.907], [-0.822, 1.403, 25.971]]}, "structure_relaxed_in_r2scan": {"lattice_angstrom": [[3.921, 7.841, 0.0], [-7.841, 3.921, 0.0], [0.836, -2.479, 43.222]], "species": ["Zn", "Zn", "Zn", "Zn", "Zn", "Zn", "Zn", "Zn", "Zn", "Zn", "Pt", "Pt", "Pt", "Pt", "Pt", "Pt", "Pt", "Pt", "Si", "Pt", "Si", "Si", "Si", "Si", "Pt", "Ge", "Pt", "Pt", "Ge", "Ge", "Ge", "Ge", "Si", "Si", "Si", "Si", "Si", "Ge", "Ge", "Ge", "Ge", "Ge", "Si", "Si", "Si", "Si", "Si", "Ge", "Ge", "Ge", "Ge", "Ge", "Si", "Si", "Si", "Si", "Si", "Ge", "Ge", "Ge", "Ge", "Ge", "Si", "Si", "Si", "Si", "Si", "Ge", "Ge", "Ge", "Ge", "Ge", "Si", "Si", "Si", "Si", "Si", "Ge", "Ge", "Ge", "Ge", "Ge", "Si", "Si", "Si", "Si", "Si", "Ge", "Ge", "Ge", "Ge", "Ge", "Si", "Si", "Si", "Si", "Si", "Ge", "Ge", "Ge", "Ge", "Ge", "Si", "Si", "Si", "Si", "Si", "Ge", "Ge", "Pt", "Pt", "Pt", "Ge", "Ge", "Ge", "Si", "Pt", "Si", "Pt", "Si", "Si", "Pt", "Pt", "Si", "Pt", "Pt", "Pt", "Pt", "Zn", "Zn", "Zn", "Zn", "Zn", "Zn", "Zn", "Zn", "Zn", "Zn", "Pt", "Pt", "Pt", "Pt", "Pt", "Pt", "Pt", "Pt", "Pt", "Pt", "Zn", "Zn", "Zn", "Zn", "Zn", "Zn", "Zn", "Zn", "Zn", "Zn", "Pt", "Pt", "Pt", "Pt", "Pt", "Pt", "Pt", "Pt", "Pt", "Pt", "Zn", "Zn", "Zn", "Zn", "Zn", "Zn", "Zn", "Zn", "Zn", "Zn", "Pt", "Pt", "Pt", "Pt", "Pt", "Pt", "Pt", "Pt", "Pt", "Pt"], "cartesian_positions_angstrom": [[-5.238, 8.651, -15.658], [-2.819, 5.496, -15.651], [-5.979, 3.155, -15.514], [-2.432, 8.262, -15.608], [2.989, 7.467, -15.476], [-5.617, 5.898, -15.642], [-0.106, 5.108, -15.452], [-0.507, 2.369, -15.413], [0.27, 7.878, -15.42], [-3.235, 2.76, -15.376], [-3.76, 9.611, -13.84], [1.436, 3.528, -13.685], [-7.174, 4.653, -13.683], [-0.965, 9.555, -13.571], [-1.58, 3.923, -13.548], [-1.526, 6.699, -13.721], [1.316, 6.307, -13.517], [-4.299, 4.751, -13.696], [-4.026, 7.183, -13.262], [-2.139, 1.22, -12.943], [-5.638, 3.483, -12.103], [3.153, 7.243, -12.247], [-0.114, 7.688, -12.001], [0.086, 3.943, -11.793], [-2.709, 8.173, -11.593], [-3.014, 4.164, -11.539], [-6.104, 5.761, -11.306], [-4.098, 1.972, -10.766], [-0.712, 1.839, -10.873], [-3.644, 6.297, -10.354], [0.062, 5.88, -10.364], [-3.969, 9.884, -10.297], [-1.865, 9.845, -9.13], [-2.332, 1.917, -9.118], [-5.667, 5.907, -9.034], [-1.812, 5.911, -8.868], [1.947, 5.855, -8.944], [-5.819, 3.932, -7.674], [-1.986, 3.852, -7.657], [-1.931, 7.936, -7.603], [1.942, 7.87, -7.641], [-5.91, 7.811, -7.609], [0.014, 7.851, -6.216], [-3.909, 3.921, -6.23], [-3.917, 7.843, -6.243], [0.022, 0.019, -6.282], [-0.029, 3.898, -6.24], [-3.921, 1.96, -4.852], [-3.921, 5.881, -4.852], [-3.921, 9.802, -4.852], [0.0, 1.96, -4.852], [0.0, 5.881, -4.852], [1.96, 5.881, -3.465], [-1.96, 1.96, -3.465], [-1.96, 5.881, -3.465], [-1.96, 9.802, -3.465], [-5.881, 5.881, -3.465], [1.96, 7.841, -2.079], [-1.96, 3.921, -2.079], [-1.96, 7.841, -2.079], [-5.881, 3.921, -2.079], [1.96, 3.921, -2.079], [-3.921, 7.841, -0.693], [0.0, 0.0, -0.693], [0.0, 3.921, -0.693], [0.0, 7.841, -0.693], [-3.921, 3.921, -0.693], [-3.921, 9.802, 0.693], [0.0, 1.96, 0.693], [0.0, 5.881, 0.693], [-3.921, 1.96, 0.693], [-3.921, 5.881, 0.693], [-1.96, 5.881, 2.079], [-1.96, 9.802, 2.079], [-5.881, 5.881, 2.079], [1.96, 5.881, 2.079], [-1.96, 1.96, 2.079], [-1.96, 7.841, 3.465], [-5.881, 3.921, 3.465], [1.96, 3.921, 3.465], [1.96, 7.841, 3.465], [-1.96, 3.921, 3.465], [0.0, 3.921, 4.852], [0.0, 7.841, 4.852], [-3.921, 3.921, 4.852], [-3.921, 7.841, 4.852], [0.0, 0.0, 4.852], [0.002, 5.867, 6.247], [-3.904, 1.966, 6.249], [-3.922, 5.883, 6.228], [-3.949, 9.805, 6.247], [0.007, 1.961, 6.244], [-1.973, 9.815, 7.599], [-1.968, 5.824, 7.617], [-5.867, 5.904, 7.628], [-1.938, 1.948, 7.659], [1.938, 5.906, 7.681], [-1.93, 7.817, 8.916], [-5.944, 3.941, 8.982], [-5.894, 7.851, 9.063], [-1.988, 3.887, 9.083], [1.925, 7.859, 9.111], [-3.844, 7.852, 10.33], [-4.037, 3.7, 10.441], [-0.115, 7.868, 10.47], [-0.004, 0.155, 10.466], [0.005, 4.004, 10.506], [-3.3, 9.846, 11.579], [-3.725, 5.804, 11.582], [0.337, 5.965, 11.859], [-0.198, 2.054, 11.935], [-0.785, 9.628, 12.097], [-2.439, 2.92, 12.474], [2.505, 5.894, 13.072], [-5.808, 5.927, 12.898], [0.416, 4.056, 13.274], [-2.086, 5.352, 13.374], [-0.928, 7.497, 13.334], [1.342, 8.327, 13.39], [-1.838, 9.849, 14.373], [-0.596, 1.334, 14.531], [-5.441, 7.789, 14.723], [-3.633, 3.089, 14.679], [-4.028, 5.542, 14.677], [-4.993, 10.763, 15.292], [-2.601, 7.673, 15.039], [-6.231, 4.309, 14.824], [-0.661, 3.72, 15.302], [1.481, 8.11, 16.957], [-1.624, 5.768, 16.739], [1.112, 5.339, 16.656], [-4.005, 8.944, 16.867], [0.829, 2.54, 16.908], [-1.227, 8.546, 16.951], [-2.232, 2.935, 16.99], [-4.805, 3.456, 16.988], [-4.34, 6.275, 17.0], [-3.524, 11.653, 17.099], [-2.416, 10.055, 18.767], [-2.8, 7.349, 18.722], [-3.195, 4.624, 18.711], [0.306, 9.66, 18.728], [2.66, 6.53, 18.696], [-5.573, 7.755, 18.693], [-5.93, 5.009, 18.756], [-0.076, 6.891, 18.587], [-0.465, 4.192, 18.554], [-0.855, 1.466, 18.733], [-4.746, 3.424, 20.53], [-1.228, 8.468, 20.531], [-1.602, 5.754, 20.498], [-2.011, 3.051, 20.508], [-3.609, 11.644, 20.517], [-4.012, 8.905, 20.527], [-4.361, 6.185, 20.535], [1.5, 8.09, 20.5], [1.08, 5.374, 20.488], [0.699, 2.676, 20.504], [-2.413, 10.08, 22.285], [-2.807, 7.337, 22.314], [-3.19, 4.59, 22.32], [0.332, 9.68, 22.289], [2.678, 6.559, 22.323], [-5.559, 7.737, 22.312], [-5.946, 4.996, 22.28], [-0.057, 6.943, 22.31], [-0.452, 4.203, 22.32], [-0.846, 1.455, 22.296], [-4.784, 3.407, 24.082], [-1.23, 8.524, 24.1], [-1.61, 5.786, 24.101], [-2.01, 3.001, 24.099], [-3.585, 11.638, 24.096], [-3.988, 8.915, 24.103], [-4.394, 6.172, 24.092], [1.525, 8.126, 24.109], [1.123, 5.393, 24.106], [0.714, 2.625, 24.104], [-2.434, 10.074, 25.917], [-2.795, 7.354, 25.889], [-3.195, 4.597, 25.838], [0.336, 9.679, 25.908], [2.681, 6.557, 25.998], [-5.566, 7.762, 25.919], [-5.965, 4.991, 25.901], [-0.024, 6.959, 25.926], [-0.434, 4.203, 25.905], [-0.83, 1.42, 25.936]]}}, {"contact_face": "(111)", "contact_strains_percent": [-2.4, -2.9], "area_angstrom2": 61.5, "formula": "Ge32Pt34Si36Zn28", "electron_barrier_eV": 0.7, "hole_barrier_eV": 0.33, "interface_energy_J_per_m2": 0.36, "rough_electron_barriers_at_the_semiconductors_upper_and_lower_faces_from_the_field_in_its_middle_eV": [0.51, 0.9], "k_mesh": [4, 4, 1], "largest_force_eV_per_angstrom": 0.056, "relaxation_settled": true, "thickest_mixed_layer_angstrom": 1.4, "contact_atoms": 62, "contact_atoms_over_3.6_angstrom_from_the_semiconductors": 36, "structure_from_the_learned_potential": {"lattice_angstrom": [[7.841, 0.0, 0.0], [0.0, 7.841, 0.0], [3.001, 0.523, 37.394]], "species": ["Zn", "Zn", "Zn", "Zn", "Pt", "Pt", "Pt", "Pt", "Zn", "Zn", "Zn", "Zn", "Pt", "Pt", "Si", "Si", "Si", "Si", "Pt", "Pt", "Pt", "Pt", "Ge", "Ge", "Ge", "Ge", "Si", "Si", "Si", "Si", "Ge", "Ge", "Ge", "Ge", "Si", "Si", "Si", "Si", "Ge", "Ge", "Ge", "Ge", "Si", "Si", "Si", "Si", "Ge", "Ge", "Ge", "Ge", "Si", "Si", "Si", "Si", "Ge", "Ge", "Ge", "Ge", "Si", "Si", "Si", "Si", "Ge", "Ge", "Ge", "Ge", "Si", "Si", "Si", "Si", "Ge", "Ge", "Ge", "Ge", "Si", "Si", "Si", "Si", "Ge", "Ge", "Ge", "Ge", "Si", "Si", "Si", "Si", "Pt", "Pt", "Pt", "Pt", "Zn", "Zn", "Zn", "Zn", "Pt", "Pt", "Pt", "Pt", "Zn", "Zn", "Zn", "Zn", "Pt", "Pt", "Pt", "Pt", "Zn", "Zn", "Zn", "Zn", "Pt", "Pt", "Pt", "Pt", "Zn", "Zn", "Zn", "Zn", "Pt", "Pt", "Pt", "Pt", "Zn", "Zn", "Zn", "Zn", "Pt", "Pt", "Pt", "Pt"], "cartesian_positions_angstrom": [[7.297, 6.368, -16.12], [3.398, 4.409, -16.103], [3.428, 0.432, -16.093], [7.268, 2.373, -16.107], [1.95, 2.424, -15.345], [1.959, 6.359, -15.217], [5.821, 4.374, -15.095], [5.8, 0.401, -14.902], [0.503, 4.302, -14.499], [0.457, 0.539, -14.423], [4.423, 2.473, -14.225], [4.329, 6.233, -14.059], [2.827, 0.568, -13.379], [6.887, 6.193, -13.34], [2.098, 2.798, -12.966], [1.919, 6.07, -12.839], [5.907, 4.054, -12.593], [6.277, 0.54, -12.511], [3.568, 4.493, -12.093], [0.392, 4.152, -11.917], [0.618, 7.836, -11.718], [4.805, 2.042, -11.566], [3.108, 0.44, -10.809], [0.204, 2.134, -10.43], [0.024, 5.95, -10.222], [3.875, 6.012, -10.214], [5.874, 2.063, -9.398], [2.061, 1.81, -9.01], [5.866, 5.984, -8.939], [1.962, 5.798, -8.83], [5.892, 3.901, -7.741], [5.844, 0.184, -7.728], [2.049, 3.786, -7.586], [1.904, 7.798, -7.519], [3.998, 3.909, -6.236], [3.925, 0.022, -6.248], [0.006, 3.885, -6.285], [-0.087, 0.028, -6.234], [3.921, 5.881, -4.852], [3.921, 1.96, -4.852], [0.0, 5.881, -4.852], [0.0, 1.96, -4.852], [5.881, 1.96, -3.465], [5.881, 5.881, -3.465], [1.96, 1.96, -3.465], [1.96, 5.881, -3.465], [5.881, 3.921, -2.079], [5.881, 0.0, -2.079], [1.96, 3.921, -2.079], [1.96, 0.0, -2.079], [0.0, 0.0, -0.693], [0.0, 3.921, -0.693], [3.921, 0.0, -0.693], [3.921, 3.921, -0.693], [0.0, 1.96, 0.693], [0.0, 5.881, 0.693], [3.921, 1.96, 0.693], [3.921, 5.881, 0.693], [1.96, 5.881, 2.079], [1.96, 1.96, 2.079], [5.881, 5.881, 2.079], [5.881, 1.96, 2.079], [1.96, 0.0, 3.465], [1.96, 3.921, 3.465], [5.881, 0.0, 3.465], [5.881, 3.921, 3.465], [3.921, 3.921, 4.852], [3.921, 0.0, 4.852], [7.841, 3.921, 4.852], [7.841, 0.0, 4.852], [3.931, 5.881, 6.251], [3.931, 1.96, 6.251], [7.849, 5.878, 6.251], [7.849, 1.958, 6.251], [1.97, 6.2, 7.636], [1.97, 2.28, 7.636], [5.89, 5.554, 7.642], [5.89, 1.634, 7.642], [1.864, 4.339, 9.032], [1.864, 0.419, 9.032], [5.783, 7.415, 9.037], [5.783, 3.494, 9.038], [4.06, 2.983, 10.626], [4.064, 6.902, 10.629], [0.168, 4.876, 10.641], [0.168, 0.955, 10.641], [6.822, 6.845, 11.248], [6.822, 2.925, 11.249], [2.887, 1.012, 11.254], [2.886, 4.934, 11.255], [5.331, 0.97, 12.307], [5.331, 4.892, 12.307], [1.41, 6.88, 12.329], [1.41, 2.958, 12.33], [3.88, 2.93, 13.124], [3.878, 6.851, 13.127], [7.796, 4.917, 13.133], [7.795, 0.996, 13.134], [6.311, 2.946, 14.098], [6.311, 6.867, 14.1], [2.389, 4.9, 14.114], [2.391, 0.98, 14.113], [4.828, 0.978, 14.985], [0.898, 2.942, 14.996], [4.827, 4.902, 14.985], [0.9, 6.867, 14.996], [3.37, 6.862, 15.895], [7.294, 0.982, 15.899], [3.369, 2.944, 15.89], [7.293, 4.904, 15.891], [5.847, 2.941, 16.773], [1.902, 4.903, 16.79], [5.85, 6.861, 16.784], [1.91, 0.984, 16.79], [4.38, 0.98, 17.665], [0.462, 2.938, 17.717], [4.382, 4.905, 17.67], [0.46, 6.867, 17.713], [6.866, 4.892, 18.591], [2.913, 6.854, 18.578], [6.857, 0.99, 18.605], [2.918, 2.951, 18.576], [5.402, 2.949, 19.422], [1.458, 4.891, 19.522], [5.404, 6.858, 19.448], [1.461, 0.989, 19.516], [7.856, 6.866, 20.427], [3.948, 0.974, 20.308], [7.84, 2.928, 20.505], [3.938, 4.914, 20.351]]}, "structure_relaxed_in_r2scan": {"lattice_angstrom": [[7.841, 0.0, 0.0], [0.0, 7.841, 0.0], [2.984, 0.515, 37.408]], "species": ["Zn", "Zn", "Zn", "Zn", "Pt", "Pt", "Pt", "Pt", "Zn", "Zn", "Zn", "Zn", "Pt", "Pt", "Si", "Si", "Si", "Si", "Pt", "Pt", "Pt", "Pt", "Ge", "Ge", "Ge", "Ge", "Si", "Si", "Si", "Si", "Ge", "Ge", "Ge", "Ge", "Si", "Si", "Si", "Si", "Ge", "Ge", "Ge", "Ge", "Si", "Si", "Si", "Si", "Ge", "Ge", "Ge", "Ge", "Si", "Si", "Si", "Si", "Ge", "Ge", "Ge", "Ge", "Si", "Si", "Si", "Si", "Ge", "Ge", "Ge", "Ge", "Si", "Si", "Si", "Si", "Ge", "Ge", "Ge", "Ge", "Si", "Si", "Si", "Si", "Ge", "Ge", "Ge", "Ge", "Si", "Si", "Si", "Si", "Pt", "Pt", "Pt", "Pt", "Zn", "Zn", "Zn", "Zn", "Pt", "Pt", "Pt", "Pt", "Zn", "Zn", "Zn", "Zn", "Pt", "Pt", "Pt", "Pt", "Zn", "Zn", "Zn", "Zn", "Pt", "Pt", "Pt", "Pt", "Zn", "Zn", "Zn", "Zn", "Pt", "Pt", "Pt", "Pt", "Zn", "Zn", "Zn", "Zn", "Pt", "Pt", "Pt", "Pt"], "cartesian_positions_angstrom": [[7.281, 6.392, -16.123], [3.377, 4.43, -16.104], [3.412, 0.438, -16.094], [7.254, 2.375, -16.105], [1.93, 2.432, -15.358], [1.921, 6.386, -15.189], [5.808, 4.379, -15.112], [5.775, 0.432, -14.895], [0.492, 4.327, -14.51], [0.432, 0.553, -14.429], [4.419, 2.483, -14.23], [4.313, 6.268, -14.089], [2.775, 0.608, -13.381], [6.829, 6.204, -13.345], [2.13, 2.862, -13.003], [1.92, 6.077, -12.818], [5.919, 4.074, -12.615], [6.283, 0.572, -12.523], [3.6, 4.526, -12.115], [0.392, 4.137, -11.943], [0.6, 7.82, -11.72], [4.818, 2.076, -11.556], [3.103, 0.474, -10.815], [0.187, 2.134, -10.443], [0.049, 5.924, -10.218], [3.877, 6.054, -10.225], [5.877, 2.05, -9.382], [2.032, 1.824, -9.0], [5.873, 5.955, -8.955], [1.984, 5.779, -8.82], [5.883, 3.888, -7.736], [5.85, 0.166, -7.739], [2.049, 3.784, -7.564], [1.919, 7.796, -7.52], [3.997, 3.908, -6.222], [3.939, 0.019, -6.244], [0.0, 3.874, -6.281], [-0.078, 0.024, -6.237], [3.921, 5.881, -4.852], [3.921, 1.96, -4.852], [0.0, 5.881, -4.852], [0.0, 1.96, -4.852], [5.881, 1.96, -3.465], [5.881, 5.881, -3.465], [1.96, 1.96, -3.465], [1.96, 5.881, -3.465], [5.881, 3.921, -2.079], [5.881, 0.0, -2.079], [1.96, 3.921, -2.079], [1.96, 0.0, -2.079], [0.0, 0.0, -0.693], [0.0, 3.921, -0.693], [3.921, 0.0, -0.693], [3.921, 3.921, -0.693], [0.0, 1.96, 0.693], [0.0, 5.881, 0.693], [3.921, 1.96, 0.693], [3.921, 5.881, 0.693], [1.96, 5.881, 2.079], [1.96, 1.96, 2.079], [5.881, 5.881, 2.079], [5.881, 1.96, 2.079], [1.96, 0.0, 3.465], [1.96, 3.921, 3.465], [5.881, 0.0, 3.465], [5.881, 3.921, 3.465], [3.921, 3.921, 4.852], [3.921, 0.0, 4.852], [7.841, 3.921, 4.852], [7.841, 0.0, 4.852], [3.93, 5.884, 6.255], [3.928, 1.963, 6.256], [7.847, 5.878, 6.257], [7.847, 1.957, 6.256], [1.966, 6.205, 7.646], [1.964, 2.284, 7.648], [5.884, 5.553, 7.653], [5.884, 1.633, 7.651], [1.844, 4.345, 9.043], [1.839, 0.424, 9.046], [5.758, 7.414, 9.052], [5.762, 3.491, 9.052], [4.064, 2.957, 10.632], [4.063, 6.869, 10.632], [0.164, 4.893, 10.636], [0.162, 0.978, 10.642], [6.82, 6.855, 11.255], [6.819, 2.937, 11.263], [2.89, 0.991, 11.258], [2.882, 4.91, 11.268], [5.352, 0.977, 12.293], [5.353, 4.899, 12.297], [1.436, 6.874, 12.311], [1.432, 2.945, 12.314], [3.925, 2.935, 13.128], [3.926, 6.854, 13.126], [7.85, 4.918, 13.124], [7.839, 0.99, 13.133], [6.355, 2.954, 14.068], [6.355, 6.86, 14.083], [2.431, 4.896, 14.088], [2.433, 0.981, 14.084], [4.869, 0.982, 14.978], [0.929, 2.941, 14.996], [4.859, 4.904, 14.99], [0.941, 6.869, 14.994], [3.389, 6.866, 15.867], [7.309, 0.982, 15.878], [3.387, 2.937, 15.869], [7.309, 4.91, 15.868], [5.847, 2.945, 16.772], [1.908, 4.901, 16.777], [5.839, 6.865, 16.792], [1.904, 0.983, 16.788], [4.368, 0.984, 17.658], [0.447, 2.946, 17.713], [4.372, 4.903, 17.669], [0.448, 6.861, 17.697], [6.838, 4.904, 18.602], [2.888, 6.853, 18.56], [6.838, 0.985, 18.6], [2.894, 2.952, 18.571], [5.38, 2.948, 19.425], [1.432, 4.892, 19.516], [5.37, 6.86, 19.466], [1.44, 0.99, 19.512], [7.837, 6.873, 20.422], [3.924, 0.973, 20.3], [7.816, 2.926, 20.503], [3.892, 4.917, 20.352]]}}], "notes_on_the_results": {"notes": ["at hole barriers under 0.13 eV the Fermi level is inside r²SCAN's own valence band, whose holes may hold the barrier up", "in 2 of its 4 cells the two crystals have mixed, so the interface isn't abrupt: the barrier there is that of the mixed layer found, and not of the contact's own crystal and face, and the interface energy includes the heat of that reaction, as far as this thin cell and short search let it go", "the search could add or remove atoms at the chemical potentials given, as if from a reservoir, and the interface energy includes what that gained; had the two crystals been their only source, with pure elements left over, the same cells would give 0.99 J/m², or less if those elements reacted in turn"]}, "run_times": ["structure search with the learned potential PET-MAD, 9 runs (125 to 188 atoms): 734 to 954 s each on 16 vCPUs (AMD EPYC).", "r²SCAN relaxation in our DFT code, 4 runs (130 to 188 atoms): 95 to 259 s each on 16 vCPUs (AMD EPYC, Intel Xeon).", "r²SCAN single point in our DFT code (140 atoms): 1,150 s on 16 vCPUs (Intel Xeon).", "r²SCAN single point in our DFT code, 2 runs (179 to 188 atoms): 286 to 299 s each on 60 vCPUs (AMD EPYC, Intel Xeon).", "r²SCAN single point in our DFT code (130 atoms): 167 s on 16 vCPUs (AMD EPYC)."]}